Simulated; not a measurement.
{"formula": "IrAg2Ga8", "space_group": "C2/m", "property": "plasma frequency and Fermi velocity", "method": {"name": "r²SCAN", "program": "The DFT code and BoltzTraP2 26.3.1", "known_error": "In our tests on 28 metals, its plasma frequencies missed the measured ones by 13% in the median and were mostly too high, most of all in the magnets Fe and FeSn, at 1.7 and 2.6 times the measured."}, "notes": ["BoltzTraP2 interpolated the bands from 2240 irreducible k-points. The sums over the Fermi surface are at 300 K, without spin–orbit coupling. The plasma frequency is Drude's, unscreened. All electrons are taken to have one mean free path λ, which isn't calculated. Correlations that make electrons heavier are left out."], "values": {"plasma_frequency_eV": 4.85, "rms_fermi_velocity_1e5_m_per_s": 8.16, "resistivity_times_mean_free_path_1e-16_ohm_m2": 18.0, "lowest_plasma_frequency_eV": 3.66, "highest_plasma_frequency_eV": 6.02, "resistivity_times_mean_free_path_along_best_axis_1e-16_ohm_m2": 12.4, "resistivity_times_mean_free_path_along_worst_axis_1e-16_ohm_m2": 30.4}, "structure": {"cell": {"a": 17.232, "b": 4.267, "c": 5.324, "beta": 95.64}, "sites": [["Ir", "2a", 0, 0, 0], ["Ag", "4i", 0.3141, 0, 0.4454], ["Ga", "4i", 0.1117, 0, 0.3308], ["Ga", "4i", 0.1298, 0, 0.8187], ["Ga", "4i", 0.2905, 0, 0.9232], ["Ga", "4i", 0.4931, 0, 0.2609]], "relaxed_in": "r²SCAN", "starting_structure": "a calculated one from the Alexandria database"}, "ground_state": {"method": "r²SCAN", "program": "dft", "energy_above_hull_meV_per_atom": 64, "magnetic_order": "none"}, "notes_on_the_results": {"notes": ["The plasma frequency is 6.02 eV along b, 4.57 at 19° from the normal to the ab plane and 3.66 at 19° from a, with a root mean square of 4.85. On their own k-mesh, these sums have 0.24 states per eV and atom at the Fermi level.", "The resistivity times λ is 12.4 × 10⁻¹⁶ Ω m² along b, 19.0 at 11° from the normal to the ab plane and 30.4 at 11° from a, with a harmonic mean of 18.0."]}, "run_times": {"this_property": ["r²SCAN single point with band energies, 8 runs (11 atoms, 240 k-points): from 12 s (bands at 112 k-points) to 36 s (bands at 1,120 k-points) on 16 vCPUs, summing to 3.2 min.", "BoltzTraP2, band interpolation and Boltzmann transport, 4 runs (11 atoms): from 9 s (6 bands, 112 irreducible k-points) to 30 s (8 bands, 2,240 irreducible k-points) on 4 vCPUs (Intel Xeon), summing to 71 s.", "Together these used 56 vCPU-minutes."]}}